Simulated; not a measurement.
{"formula": "K5H4Br", "space_group": "R-3m", "property": "band gap", "method": {"name": "HSE06, without phonons or spin–orbit coupling, but for the values that name the coupling", "program": "dft"}, "notes": ["Coordinates of k are in the reciprocal axes of the conventional cell."], "values": {"band_gap_eV": 4.63, "gap_type": "indirect", "valence_top_at": "Γ", "conduction_bottom_at": "zone-boundary point k = (0, 0.5, 1)", "least_direct_gap_eV": 4.67, "least_direct_gap_at": "Γ", "band_gap_with_spin_orbit_eV": 4.63}, "structure": {"cell": {"a": 4.125, "c": 50.647}, "sites": [["K", "3a", 0, 0, 0], ["K", "6c", 0, 0, 0.2083], ["K", "6c", 0, 0, 0.3957], ["H", "6c", 0, 0, 0.0937], ["H", "6c", 0, 0, 0.3021], ["Br", "3b", 0, 0, 0.5]], "relaxed_in": "r²SCAN+rVV10", "starting_structure": "a calculated one from the Alexandria database"}, "ground_state": {"method": "r²SCAN+rVV10", "program": "dft", "energy_above_hull_meV_per_atom": 19, "band_gap_eV": 3.96, "magnetic_order": "none"}, "notes_on_the_results": {"notes": ["Spin–orbit coupling doesn't change the gap in r²SCAN on this structure, and so is taken not to change HSE06's."], "on_the_method": {"known_error": "In our tests on ten ionic halides to which it gave 4 to 6 eV, HSE06 was 1.1 to 2.6 eV narrower than the measured band gap."}}, "run_times": {"this_property": ["HSE06 single point with band energies (10 atoms, 25 k-points, bands at 3 k-points): 5 s on 16 vCPUs (AMD EPYC).", "r²SCAN single point, 2 runs (10 atoms): 6 s (49 k-points) and 9 s (196 k-points) on 4 vCPUs (Intel Xeon).", "r²SCAN single point with band energies, 2 runs (10 atoms, 49 k-points): 6 s (bands at 8 k-points) and 10 s (bands at 28 k-points) on 4 vCPUs (Intel Xeon).", "r²SCAN+SOC single point with band energies (10 atoms, 49 k-points, with a search for the band edges over many further k-points): 3 s on 16 vCPUs (AMD EPYC).", "Together these used 4.2 vCPU-minutes.", "Of these, the runs added for a study of the band edges with spin–orbit coupling (methods run: r²SCAN, r²SCAN+SOC) used 2.9 vCPU-minutes.", "A calculation may also rest on runs that weren't added for it."]}}